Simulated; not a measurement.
{"formula": "Pu7O12", "space_group": "R-3", "property": "electric field gradients and quadrupole couplings", "method": {"name": "r²SCAN+U (U = 1 eV on Pu)", "program": "dft", "known_error": "In our tests on 74 crystals, none a known magnet or with a U, 83 quadrupole couplings lay typically 10% from the measured ones, but small ones can be far off, and in four salts with nearly degenerate d orbitals Fe's Mössbauer splittings were mostly 1.6 to 3 times too large."}, "notes": ["The gradients are for atoms at rest. Vzz is the tensor's principal value of largest size. A coupling is the size of eQVzz/h, for the isotope's tabulated quadrupole moment Q (Stone, IAEA, INDC(NDS)-0833, 2021). A site's number counts its element's sites in the structure's order.", "Spin–orbit coupling is left out, which can move the gradients at and beside Pu. In our tests it moved some heavy elements' by next to nothing, and Bi's in Bi₂Se₃ by over half.", "The remaining notes are on the crystal's structure and ground state.", "r²SCAN+U can choose the wrong magnetic order, or give one to a crystal that really has none."], "caution": "Some of these results are doubtful; see the notes after them.", "values": {"sites": {"Pu1": {"Vzz_1e21_V_per_m2": null}, "Pu2": {"Vzz_1e21_V_per_m2": null}, "O1": {"Vzz_1e21_V_per_m2": 1.04, "asymmetry": 0.68, "isotope": "17O", "quadrupole_coupling_size_MHz": 0.642, "highest_NQR_line_MHz": 0.179}, "O2": {"Vzz_1e21_V_per_m2": 0.87, "asymmetry": 0.78, "isotope": "17O", "quadrupole_coupling_size_MHz": 0.541, "highest_NQR_line_MHz": 0.148}}}, "structure": {"cell": {"a": 10.243, "c": 9.539}, "sites": [["Pu", "3a", 0, 0, 0], ["Pu", "18f", 0.0472, 0.2545, 0.6539], ["O", "18f", 0.0367, 0.2242, 0.4011], ["O", "18f", 0.041, 0.2143, 0.8956]], "relaxed_in": "r²SCAN+U (U = 1 eV on Pu)", "starting_structure": "a guess, made by putting other elements into another crystal's structure, and relaxing or resizing it with learned potentials"}, "ground_state": {"method": "r²SCAN+U", "program": "dft", "energy_above_hull_meV_per_atom": 3, "magnetic_order": "ferromagnetic"}, "notes_on_the_results": {"notes": ["In 10²¹ V/m², Vzz comes out as +78.0 (asymmetry 0.00) at Pu1 and +26.0 (asymmetry 0.53) at Pu2. That isn't given as a value, since the f shell may be partly filled, and this calculation can't be relied on for which of its orbitals are filled.", "By Löwdin's projections, O1's p orbital along the axis of Vzz holds 1.62 electrons, and the two across it 1.62 each on average; O2's p orbital along the axis of Vzz holds 1.62 electrons, and the two across it 1.62 each on average. These counts move charge from anions to cations, so they compare only between sites with like neighbours, and to about 0.03 electron. In our tests an imbalance of under 0.2 electron followed the gradient poorly.", "The gradients are those of the magnetic state, whose order, uneven filling of the orbitals or slight distortion can give a site a gradient or an asymmetry that the structure's symmetry forbids. Where it makes a site's atoms differ, the largest is given. Vzz runs from +0.98 to +1.04 at O1, from +0.80 to +0.87 at O2 and from −22.7 to +26.0 at Pu2. An NQR line leaves out the hyperfine field of that order, which would split it.", "The remaining notes are on the crystal's structure and ground state.", "The ground state's moments on plutonium are the spins alone, without the orbital moments that spin–orbit coupling brings. The real moments on plutonium, and their order, may be quite different, or they may vanish.", "An order of the f orbitals shifts atoms by up to 0.02 Å, which is averaged out in the structure that is given.", "The electrons with a U may settle in several states, and this is the lowest that a search found in this cell.", "The crystal comes out as a metal with its U, which suits insulators: a U favours moments, and an order of charges or orbitals that would open a gap can be missed."]}, "run_times": {"this_property": ["r²SCAN+U relaxation, out of memory, 2 runs (76 atoms, 48 k-points, spin-polarised): 13 s and 2.3 h (1 step) on 32 vCPUs (Intel Xeon).", "r²SCAN+U single point with electric field gradients, 2 runs (19 atoms, spin-polarised): 4.8 min (325 k-points) and 12 min (800 k-points) on 16 vCPUs (Intel Xeon).", "r²SCAN+U single point (19 atoms, 8×8×8 k-mesh, spin-polarised): 14 min on 16 vCPUs (Intel Xeon).", "Together these used 83 vCPU-hours."]}}